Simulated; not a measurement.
{"formula": "FeRh3Zn2", "space_group": "P4/mmm", "property": "Bader charges", "method": {"name": "r²SCAN, with Bader's analysis of the density", "program": "our DFT code", "known_error": "In our tests on over 100 crystals, our DFT code's and VASP's mean charges of an element differed by 0.01 e in the median, and by about 0.3 e at most, in perchlorates, where our DFT code's match a calculation with all the electrons."}, "notes": ["Sites are numbered by element in the order of the structure's list, and are given only where an element's atoms differ by 0.05 e or more.", "A Bader charge is not an oxidation state: in a salt it's usually smaller, and in an alloy it also counts how the atoms share the space.", "Our own script averages the atoms' charges, and gives any maximum of the density on a bond between two like atoms of a non-metal or metalloid to those atoms.", "Electrons between the atoms, as in an electride, count as an atom's unless the density has a maximum there.", "The remaining notes are on the crystal's structure and ground state.", "r²SCAN can give a metal moments that are too large, or that the real one lacks, and can choose the wrong order."], "caution": "The crystal's structure or ground state is in some doubt; see the notes after the results.", "structure": {"cell": {"a": 3, "c": 8.882}, "sites": [["Fe", "1a", 0, 0, 0], ["Rh", "1d", 0.5, 0.5, 0.5], ["Rh", "2h", 0.5, 0.5, 0.1633], ["Zn", "2g", 0, 0, 0.3346]], "relaxed_in": "r²SCAN", "starting_structure": "a calculated one from the Alexandria database"}, "values": {"mean_charges_e": {"Fe": 0.75, "Rh": -0.54, "Zn": 0.44}, "charges_of_unlike_sites_e": {"Rh1": -0.49, "Rh2": -0.57}, "mean_basin_volumes_Å3": {"Fe": 10.0, "Rh": 16.3, "Zn": 10.6}}, "ground_state": {"method": "r²SCAN", "program": "our DFT code", "energy_above_hull_meV_per_atom": 0, "magnetic_order": "antiferromagnetic"}, "notes_on_the_results": {"notes": ["The remaining notes are on the crystal's structure and ground state.", "The ground state leaves out spin–orbit coupling, which is strong on Rh, and can change or remove the moments, and with them the order and any gap."]}, "run_times": {"this_property": ["Our DFT code, r²SCAN single point with Bader charges (12 atoms, 576 k-points, spin-polarised): 29 s on 16 vCPUs (AMD EPYC)."]}}